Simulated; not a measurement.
{"series": "Ti(CH2)(CH3)* → Ti(CH3)* + CH2*, on the clean faces of conductors", "what_changes": "the face", "about": "These values are gathered from the members' own records, and the series may have further members that aren't given here. A pair of members is compared in the methods that have both. The methods disagree on it if two put it in opposite orders, each by more than any stated margin, and it's otherwise too close to tell if one is within that margin. Signs are counted likewise. A percentage is null where the mean size is within the margin. Agreement between methods doesn't show that they're right.", "quantities": [{"quantity": "the reaction's energy, in eV", "methods_and_checks": ["Plane-wave PAW DFT. rev-vdW-DF2 made the structures and vibrations, from starts that learned potentials proposed, and r²SCAN+rVV10, optB88-vdW and RPBE are single points on those structures. optB88-vdW is close kin to rev-vdW-DF2, so their agreement shows little, and RPBE has no dispersion, so it binds large fragments too weakly. A star marks what is adsorbed. Each fragment is alone in its cell on a clean face, where a film that grows is crowded and rough. Energies are electronic, with no zero-point energy unless they say so. Against 9 binding energies of H, O and small molecules on Ru, Rh and Ir, derived from measurements, the mean absolute error was 0.33 eV (29% of the mean size) in rev-vdW-DF2, 0.49 (43%) in r²SCAN+rVV10, 0.33 (29%) in optB88-vdW and 0.29 (25%) in RPBE. In rev-vdW-DF2, all of them were too strong. RPBE's error is mostly that of NH₃ and two alkanes, which it binds too weakly or not at all. In rev-vdW-DF2, 7 differences between them of over 0.2 eV (0.61 on average) were 25% off, and 100% had the right sign. So rev-vdW-DF2 missed our pass mark (0.2 eV and 25%, with differences under 50% off and 85% right in sign). Trends between faces are barely tested. No measured case had a halogen, a precursor or a large ligand, or was on Mo or a compound. In all 26 whole reactions that were checked against tabulated enthalpies (of metal halides, carbonyls and RuO₄), all four methods put the way from the gaseous precursor to the film too far uphill, by a mean 1.6 to 1.9 eV a molecule (47% to 57% of the mean size). Their spread doesn't show this error, and how it's shared among the steps is unknown."], "members": [{"member": "Al₃Ti(110)", "note": "Ti(CH2)(CH3)* has a moment in r²SCAN+rVV10 that differs from rev-vdW-DF2's by over 2 μB, so that energy may include the slab's own magnetism.", "rev-vdW-DF2": 0.55, "r²SCAN+rVV10": 0.56, "optB88-vdW": 0.52, "RPBE": 0.59}, {"member": "C49-TiSi₂(021)", "rev-vdW-DF2": 0.02, "r²SCAN+rVV10": 0.05, "optB88-vdW": 0.02, "RPBE": 0.02}, {"member": "C54-TiSi₂(111)", "rev-vdW-DF2": 0.02, "r²SCAN+rVV10": 0.01, "optB88-vdW": -0.01, "RPBE": -0.1}, {"member": "C54-TiSi₂(131)", "rev-vdW-DF2": 0.36, "r²SCAN+rVV10": 0.3, "optB88-vdW": 0.39, "RPBE": 0.41}, {"member": "TiN(100)", "rev-vdW-DF2": 1.9, "r²SCAN+rVV10": 2.05, "optB88-vdW": 1.97, "RPBE": 2.07}, {"member": "TiSi(210)", "rev-vdW-DF2": 0.45, "r²SCAN+rVV10": 0.36, "optB88-vdW": 0.43, "RPBE": 0.4}, {"member": "Ti₅Si₃(0001)", "note": "Ti(CH2)(CH3)* has no spin in r²SCAN+rVV10, which would make the slab a stronger magnet. Its energy includes rev-vdW-DF2's change with spin less the clean slab's, of -0.02 eV. Ti(CH2)(CH3)* had the program's warning on its electronic state: changed order, unconfirmed state. Ti(CH3)* has no spin in r²SCAN+rVV10, which would make the slab a stronger magnet. Its energy includes rev-vdW-DF2's change with spin less the clean slab's, of -0.05 eV. Ti(CH3)* had the program's warning on its electronic state: changed order, unconfirmed state. CH2* has no spin in r²SCAN+rVV10, which would make the slab a stronger magnet. Its energy includes rev-vdW-DF2's change with spin less the clean slab's, of -0.01 eV. CH2* had the program's warning on its electronic state: unconfirmed state.", "rev-vdW-DF2": -0.3, "r²SCAN+rVV10": -0.29, "optB88-vdW": -0.27, "RPBE": -0.18}], "agreement": {"margin": 0.05, "all methods but RPBE": {"on_each_member's_sign": {"agree": 5, "disagree": 0, "too_close_to_tell": 2}, "on_each_pair's_order": {"agree": 19, "disagree": 0, "too_close_to_tell": 2}}, "all methods": {"on_each_member's_sign": {"agree": 5, "disagree": 0, "too_close_to_tell": 2}, "on_each_pair's_order": {"agree": 19, "disagree": 0, "too_close_to_tell": 2}}, "r²SCAN+rVV10 against rev-vdW-DF2": {"on_each_member's_sign": {"agree": 5, "disagree": 0, "too_close_to_tell": 2}, "on_each_pair's_order": {"agree": 20, "disagree": 0, "too_close_to_tell": 1}, "mean_difference": 0.00571, "mean_absolute_difference_as_percent_of_the_mean_size": 10.0, "mean_absolute_difference_in_changes_between_members_as_percent_of_their_mean_size": 11.4}, "optB88-vdW against rev-vdW-DF2": {"on_each_member's_sign": {"agree": 5, "disagree": 0, "too_close_to_tell": 2}, "on_each_pair's_order": {"agree": 19, "disagree": 0, "too_close_to_tell": 2}, "mean_difference": 0.00714, "mean_absolute_difference_as_percent_of_the_mean_size": 5.8, "mean_absolute_difference_in_changes_between_members_as_percent_of_their_mean_size": 5.8}, "RPBE against rev-vdW-DF2": {"on_each_member's_sign": {"agree": 5, "disagree": 0, "too_close_to_tell": 2}, "on_each_pair's_order": {"agree": 19, "disagree": 0, "too_close_to_tell": 2}, "mean_difference": 0.03, "mean_absolute_difference_as_percent_of_the_mean_size": 15.3, "mean_absolute_difference_in_changes_between_members_as_percent_of_their_mean_size": 15.6}}}, {"quantity": "the barrier, as the rise from the reactants to the highest of them, the top and the products, in eV", "methods_and_checks": ["Plane-wave PAW DFT. rev-vdW-DF2 made the structures and vibrations, from starts that learned potentials proposed, and r²SCAN+rVV10, optB88-vdW and RPBE are single points on those structures. optB88-vdW is close kin to rev-vdW-DF2, so their agreement shows little, and RPBE has no dispersion, so it binds large fragments too weakly. A star marks what is adsorbed. Each fragment is alone in its cell on a clean face, where a film that grows is crowded and rough. Energies are electronic, with no zero-point energy unless they say so. Against 15 barriers of small molecules on Ru, Rh, Ir and NiAl, derived from measurements (three are those of functionals that match molecular beams, one of them RPBE), the mean absolute error was 0.41 eV (46% of the mean size) in rev-vdW-DF2, 0.50 (55%) in r²SCAN+rVV10, 0.35 (39%) in optB88-vdW and 0.16 (18%) in RPBE. On average rev-vdW-DF2 put the 7 from the gas 0.56 eV (77%) too low, the 5 splittings on the surface 0.29 eV (31%) too low and the 3 recombinations 0.28 eV (22%) too high. In rev-vdW-DF2, 29 differences between them of over 0.2 eV (0.87 on average) were 58% off, and 86% had the right sign. So rev-vdW-DF2 missed our pass mark (0.2 eV and 25%, with differences under 50% off and 85% right in sign). RPBE met it. Trends between faces are barely tested. No measured case had a halogen, a precursor or a large ligand, or was on Mo or a silicide. In all 26 whole reactions that were checked against tabulated enthalpies (of metal halides, carbonyls and RuO₄), all four methods put the way from the gaseous precursor to the film too far uphill, by a mean 1.6 to 1.9 eV a molecule (47% to 57% of the mean size). Their spread doesn't show this error, and how it's shared among the steps is unknown."], "members": [{"member": "Al₃Ti(110)", "note": "Ti(CH2)(CH3)* has a moment in r²SCAN+rVV10 that differs from rev-vdW-DF2's by over 2 μB, so that energy may include the slab's own magnetism. On a rigid slab the saddle has no imaginary mode, so its lowest one is left out of the rates.", "rev-vdW-DF2": 0.99, "r²SCAN+rVV10": 1.18, "optB88-vdW": 0.91, "RPBE": 0.79}, {"member": "C49-TiSi₂(021)", "rev-vdW-DF2": 0.85, "r²SCAN+rVV10": 0.94, "optB88-vdW": 0.84, "RPBE": 0.76}, {"member": "C54-TiSi₂(111)", "rev-vdW-DF2": 0.59, "r²SCAN+rVV10": 0.61, "optB88-vdW": 0.56, "RPBE": 0.48}, {"member": "C54-TiSi₂(131)", "note": "On a rigid slab the saddle has no imaginary mode, so its lowest one is left out of the rates.", "rev-vdW-DF2": 0.57, "r²SCAN+rVV10": 0.7, "optB88-vdW": 0.61, "RPBE": 0.69}, {"member": "TiN(100)", "rev-vdW-DF2": 1.95, "r²SCAN+rVV10": 2.25, "optB88-vdW": 2.06, "RPBE": 2.21}, {"member": "TiSi(210)", "rev-vdW-DF2": 0.8, "r²SCAN+rVV10": 0.83, "optB88-vdW": 0.77, "RPBE": 0.73}, {"member": "Ti₅Si₃(0001)", "note": "Ti(CH2)(CH3)* has no spin in r²SCAN+rVV10, which would make the slab a stronger magnet. Its energy includes rev-vdW-DF2's change with spin less the clean slab's, of -0.02 eV. Ti(CH2)(CH3)* had the program's warning on its electronic state: changed order, unconfirmed state. Ti(CH3)* has no spin in r²SCAN+rVV10, which would make the slab a stronger magnet. Its energy includes rev-vdW-DF2's change with spin less the clean slab's, of -0.05 eV. Ti(CH3)* had the program's warning on its electronic state: changed order, unconfirmed state. CH2* has no spin in r²SCAN+rVV10, which would make the slab a stronger magnet. Its energy includes rev-vdW-DF2's change with spin less the clean slab's, of -0.01 eV. CH2* had the program's warning on its electronic state: unconfirmed state. The top has no spin in r²SCAN+rVV10, which would make the slab a stronger magnet. Its energy includes rev-vdW-DF2's change with spin less the clean slab's, of -0.03 eV. The top had the program's warning on its electronic state: changed order, unconfirmed state.", "rev-vdW-DF2": 0.05, "r²SCAN+rVV10": 0.04, "optB88-vdW": 0.05, "RPBE": 0.11}], "agreement": {"margin": 0.05, "all methods but RPBE": {"on_each_member's_sign": {"agree": 6, "disagree": 0, "too_close_to_tell": 1}, "on_each_pair's_order": {"agree": 19, "disagree": 0, "too_close_to_tell": 2}}, "all methods": {"on_each_member's_sign": {"agree": 6, "disagree": 0, "too_close_to_tell": 1}, "on_each_pair's_order": {"agree": 17, "disagree": 0, "too_close_to_tell": 4}}, "r²SCAN+rVV10 against rev-vdW-DF2": {"on_each_member's_sign": {"agree": 6, "disagree": 0, "too_close_to_tell": 1}, "on_each_pair's_order": {"agree": 19, "disagree": 0, "too_close_to_tell": 2}, "mean_difference": 0.107, "mean_absolute_difference_as_percent_of_the_mean_size": 13.3, "mean_absolute_difference_in_changes_between_members_as_percent_of_their_mean_size": 20.1}, "optB88-vdW against rev-vdW-DF2": {"on_each_member's_sign": {"agree": 6, "disagree": 0, "too_close_to_tell": 1}, "on_each_pair's_order": {"agree": 19, "disagree": 0, "too_close_to_tell": 2}, "mean_difference": 0.0, "mean_absolute_difference_as_percent_of_the_mean_size": 5.2, "mean_absolute_difference_in_changes_between_members_as_percent_of_their_mean_size": 10.9}, "RPBE against rev-vdW-DF2": {"on_each_member's_sign": {"agree": 6, "disagree": 0, "too_close_to_tell": 1}, "on_each_pair's_order": {"agree": 17, "disagree": 0, "too_close_to_tell": 4}, "mean_difference": -0.00429, "mean_absolute_difference_as_percent_of_the_mean_size": 15.7, "mean_absolute_difference_in_changes_between_members_as_percent_of_their_mean_size": 29.3}}}]}